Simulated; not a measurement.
{"formula": "Na3Sr3SbAs2", "space_group": "P-62m", "property": "orbital make-up of the electronic states", "method": {"name": "r²SCAN+rVV10, with Löwdin's projections of the states", "program": "our DFT code", "known_error": "In our tests on 61 crystals, our DFT code and VASP agreed within 0.05 eV on a centre and 1 point on a share nine times in ten, but another choice of orbitals often changes a share by 10 to 60% of itself, and typically moves a centre by 0.1 eV, or by 0.3 for an early metal's d and 0.7 for a metal's p."}, "notes": ["Our DFT code projects the states on free atoms' orbitals, made orthogonal by Löwdin's method, and our own script averages over energy, so counts and shares are approximate.", "A shell's centre is the mean energy of the middle 80% of its filled states, over all its element's atoms, and its marks are the means around their 10% and 90% points. Its count includes its share of the bonds, so a formally empty shell has one too.", "Energies are from the valence-band top, and states are counted down to −17 eV. A shell may have gaps between its marks, so its centre is a mean and needn't be a level. Weight in a distant band can pull a mark far out, and the centre too.", "The shares of the highest filled and the lowest empty state are means over any states that are degenerate with them. Those within 0.3 eV can differ, since a flatter band nearby can outweigh that state.", "The rest of the states lies in shells that aren't named, such as most elements' outer s, or in no orbital, as between the atoms. At the lowest empty state it is so large that the named shells are a poor description. Most metals' empty p shells aren't projected on, so their neighbours' counts and shares take in part of that weight.", "The empty d shell of Sr is projected on for the shares, and not for the counts.", "The d shell of Sr is wide enough to take in part of the neighbours' states, so its weight in the filled states can be too high.", "These states are calculated without spin–orbit coupling, which would split Sb 5p.", "The remaining notes are on the crystal's structure and ground state.", "The gap in r²SCAN+rVV10 is typically 20 to 30% too narrow, by our tests."], "values": {"filled_shells": {"Sb 5s": {"electrons_per_atom": 1.7, "centre_eV": -8.29, "lower_mark_eV": -8.4, "upper_mark_eV": -7.5}, "Sb 5p": {"electrons_per_atom": 4.9, "centre_eV": -1.36, "lower_mark_eV": -2.4, "upper_mark_eV": -0.5}, "As 4s": {"electrons_per_atom": 1.8, "centre_eV": -9.3, "lower_mark_eV": -9.5, "upper_mark_eV": -9.0}, "As 4p": {"electrons_per_atom": 4.9, "centre_eV": -1.2, "lower_mark_eV": -2.3, "upper_mark_eV": -0.6}}, "shares_within_0.3_eV_of_the_valence_band_top_percent": {"Sb 5p": 71, "As 4p": 16, "Sr 4d": 11, "the rest": 2}, "shares_within_0.3_eV_of_the_conduction_band_bottom_percent": {"Sr 4d": 60, "As 4s": 6, "Sb 5s": 3, "As 4p": 3, "Sb 5p": 1, "the rest": 27}, "shares_of_the_highest_filled_state_percent": {"Sb 5p": 66, "As 4p": 25, "Sr 4d": 9, "the rest": 1}, "shares_of_the_lowest_empty_state_percent": {"Sr 4d": 42, "As 4s": 11, "Sb 5s": 7, "the rest": 40}}, "structure": {"cell": {"a": 7.908, "c": 4.672}, "sites": [["Na", "3f", 0.2503, 0, 0], ["Sr", "3g", 0.5712, 0, 0.5], ["Sb", "1b", 0, 0, 0.5], ["As", "2c", "1/3", "2/3", 0]], "relaxed_in": "r²SCAN+rVV10", "starting_structure": "a calculated one from the Open Quantum Materials Database"}, "ground_state": {"method": "r²SCAN+rVV10", "program": "our DFT code", "energy_above_hull_meV_per_atom": 10, "magnetic_order": "none"}, "run_times": {"this_property": ["Our DFT code, r²SCAN+rVV10 single point with density of states, 2 runs (9 atoms, 96 k-points, 768-point k-mesh for the density of states): 17 to 26 s each on 16 vCPUs (Intel Xeon).", "Of these, the runs added for the analysis of the shells (methods run: r²SCAN+rVV10) used 6.9 vCPU-minutes.", "Of these, the runs added for the analysis of the band edges (methods run: r²SCAN+rVV10) used 4.5 vCPU-minutes.", "A calculation may also rest on runs that weren't added for it."]}}